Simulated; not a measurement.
{"formula": "Ti2Rh", "space_group": "Cmcm", "property": "magnetic moments under pressure", "method": {"name": "r²SCAN, from cells of slightly less and more volume with the shape and atoms relaxed, at 0 K", "program": "dft", "known_error": "In our tests of r²SCAN on three strongly magnetic metals, the net moment's fall with pressure was within 12% of the measured one in two of them, but three times too small in YFe₂, and in 29 crystals whose d ln m/d ln V was 1 or more, another meta-GGA found no magnetic order in half, and typically differed by a factor of two in the rest."}, "caution": "The crystal's structure or ground state is in some doubt; see the notes after the results.", "values": {"log_moment_slope_with_log_volume": 6.14, "hydrostatic_bulk_modulus_GPa": 167}, "structure": {"cell": {"a": 3.139, "b": 13.386, "c": 4.354}, "sites": [["Ti", "4c", 0, 0.0823, 0.25], ["Ti", "4c", 0, 0.7572, 0.25], ["Rh", "4c", 0, 0.4199, 0.25]], "relaxed_in": "r²SCAN", "starting_structure": "a calculated one from the Open Quantum Materials Database"}, "ground_state": {"method": "r²SCAN", "program": "dft", "energy_above_hull_meV_per_atom": 46, "magnetic_order": "ferromagnetic", "kind_of_order_is_decided_in_this_method": false}, "notes_on_the_results": {"notes": ["With 2% less and more volume (steps of 0.02 in ln V), and the shape and atoms relaxed, in the same magnetic order, the pressure changes by +3.49 and −3.21 GPa, which is a bulk modulus of 167 GPa. Each 1% of volume changes a by 0.46%, b by 0.30% and c by 0.24%.", "The integral of the spin density's size, which is 0.14 μB per atom, changes by −11.94% when squeezed and by +12.64% when stretched, so d ln m/d ln V is 6.14. The net moment changes by −0.029 and +0.030 μB per formula unit.", "The remaining notes are on the crystal's structure and ground state.", "The crystal lies 46 meV per atom above another structure of this formula, one from the Materials Project in space group I4/mmm.", "The magnetic order is undecided, since the lowest states are too close to rank with confidence. DFT often gives a metal weak moments that the real one lacks, so this one's may not be real."]}, "run_times": {"this_property": ["r²SCAN relaxation in a fixed cell, 8 runs (6 atoms, 972 k-points, spin-polarised): from 10 s (1 step) to 39 s (4 steps) on 16 vCPUs (Intel Xeon), summing to 2.9 min."]}}